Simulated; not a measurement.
{"formula": "Ca2Cu3AuGa4", "space_group": "P-4m2", "property": "electric field gradients and quadrupole couplings", "method": {"name": "r²SCAN", "program": "dft", "known_error": "These runs use's own PAW data, which differ from the ground state's."}, "notes": ["The gradients are for atoms at rest. Vzz is the tensor's principal value of largest size. A coupling is the size of eQVzz/h, for the isotope's tabulated quadrupole moment Q (Stone, IAEA, INDC(NDS)-0833, 2021). A site's number counts its element's sites in the structure's order.", "Spin–orbit coupling is left out, which can move the gradients at and beside Au. In our tests it moved some heavy elements' by next to nothing, and Bi's in Bi₂Se₃ by over half."], "caution": "Some of these results are doubtful; see the notes after them.", "values": {"sites": {"Ca": {"Vzz_1e21_V_per_m2": 0.68, "asymmetry": 0.12, "isotope": "43Ca", "quadrupole_coupling_size_MHz": 0.667, "highest_NQR_line_MHz": 0.143}, "Cu1": {"Vzz_1e21_V_per_m2": 0.83, "asymmetry": 0.0, "isotope": "63Cu", "quadrupole_coupling_size_MHz": 4.44, "highest_NQR_line_MHz": 2.22}, "Cu2": {"Vzz_1e21_V_per_m2": -0.38, "asymmetry": 0.04, "isotope": "63Cu", "quadrupole_coupling_size_MHz": 2.0, "highest_NQR_line_MHz": 1.0}, "Au": {"Vzz_1e21_V_per_m2": 1.45, "asymmetry": 0.0, "Vzz_axis": "along c", "isotope": "197Au", "quadrupole_coupling_size_MHz": 19.2, "highest_NQR_line_MHz": 9.62}, "Ga1": {"Vzz_1e21_V_per_m2": -3.48, "asymmetry": 0.0, "isotope": "69Ga", "quadrupole_coupling_size_MHz": 14.4, "highest_NQR_line_MHz": 7.19}, "Ga2": {"Vzz_1e21_V_per_m2": -3.19, "asymmetry": 0.0, "isotope": "69Ga", "quadrupole_coupling_size_MHz": 13.2, "highest_NQR_line_MHz": 6.6}, "Ga3": {"Vzz_1e21_V_per_m2": 1.44, "asymmetry": 0.73, "isotope": "69Ga", "quadrupole_coupling_size_MHz": 5.96, "highest_NQR_line_MHz": 3.24}}}, "structure": {"cell": {"a": 4.185, "c": 10.31}, "sites": [["Ca", "2g", 0, 0.5, 0.2538], ["Cu", "1a", 0, 0, 0], ["Cu", "2g", 0, 0.5, 0.6284], ["Au", "1b", 0.5, 0.5, 0], ["Ga", "1c", 0.5, 0.5, 0.5], ["Ga", "1d", 0, 0, 0.5], ["Ga", "2g", 0, 0.5, 0.8616]], "relaxed_in": "r²SCAN", "starting_structure": "a calculated one from the Alexandria database"}, "ground_state": {"method": "r²SCAN", "program": "dft", "energy_above_hull_meV_per_atom": 55, "magnetic_order": "none"}, "notes_on_the_results": {"notes": ["At Au, a coarser mesh of k-points changes the gradient by 11%.", "By Löwdin's projections in the DFT code, Au's d orbitals hold 9.57 electrons, and dxy + dx²−y² − (dxz + dyz)/2 − dz² is +0.01, with z along the axis of Vzz. These counts move charge from anions to cations, so they compare only between sites with like neighbours, and to about 0.03 electron. A positive imbalance makes Vzz more positive, but uneven p orbitals, which aren't counted, often outweigh it.", "The gradient at Au is less sure than the known error says. Those of linear gold(I) were 11 to 38% too small, and those of square-planar gold(III) up to 1.9 mm/s off, most of all where the measured one is near zero.", "At Ca, Cu1, Cu2, Ga1, Ga2 and Ga3, a coarser mesh of k-points may change the gradient by up to a quarter, or by 0.04 × 10²¹ V/m² where it is small."]}, "run_times": {"this_property": ["r²SCAN single point with electric field gradients (10 atoms, 2,250 k-points): 3.2 min on 4 vCPUs (Intel Xeon).", "r²SCAN single point with electric field gradients on a coarser k-mesh as a check (10 atoms, 1,024 k-points): 40 s on 4 vCPUs (Intel Xeon).", "r²SCAN single point (10 atoms, 486 k-points): 53 s on 4 vCPUs (AMD EPYC).", "Together these used 19 vCPU-minutes."]}}